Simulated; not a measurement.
{"series": "Substitutes for C, and its vacancy, at the Frank partial of vacancy type (Si core) in 4H-SiC", "what_changes": "the defect", "about": "These values are gathered from the members' own records, and the series may have further members that aren't given here. A pair of members is compared in the methods that have both. The methods disagree on it if two put it in opposite orders, each by more than any stated margin, and it's otherwise too close to tell if one is within that margin. Signs are counted likewise. A percentage is null where the mean size is within the margin. Agreement between methods doesn't show that they're right.", "quantities": [{"quantity": "the binding energy at the best place found, with the Fermi level at mid-gap unless a note says otherwise, in eV (positive for attraction)", "methods_and_checks": ["Plane-wave PAW DFT, on periodic arrays of dislocations 1 to 4 nm apart. r²SCAN relaxed the structures, and the other methods are single points. This kind of calculation missed its small check against measurements. In Si, r²SCAN binds neutral O 44% and neutral B 90% more strongly than measured, and neutral Au 53% more weakly, though measurements average over sites. A weaker check of sites, mostly against images of nitride alloys, passed with 9 of 10: in eight cases in GaN, AlN and diamond (four from one experiment) r²SCAN puts the solute on the observed side of the core, as its size alone would, and in GaN it picks the dislocation that gathers more Al, but not the one that gathers more Mg. Binding energies in other hosts, and the charge levels, are unchecked."], "members": [{"member": "vacancy", "note": "Its charge is 0 at the core and +2 in the perfect crystal. Its record lists doubts.", "r²SCAN": 2.97, "HSE06": 2.73, "dielectric-dependent r²SCAN hybrid": 2.9}, {"member": "B", "note": "Its charge is −1 at the core and −1 in the perfect crystal.", "r²SCAN": 1.16, "HSE06": 1.18, "dielectric-dependent r²SCAN hybrid": 1.21}, {"member": "N", "note": "Its charge is +1 at the core and +1 in the perfect crystal.", "r²SCAN": 0.4, "HSE06": 0.39, "dielectric-dependent r²SCAN hybrid": 0.41}, {"member": "O", "note": "Its charge is 0 at the core and +2 in the perfect crystal.", "r²SCAN": 1.79, "HSE06": 1.49, "dielectric-dependent r²SCAN hybrid": 1.61}, {"member": "F", "note": "Its charge is 0 at the core and +1 in the perfect crystal.", "r²SCAN": 2.86, "HSE06": 2.64, "dielectric-dependent r²SCAN hybrid": 2.8}, {"member": "Si", "note": "Its record lists doubts.", "r²SCAN": 4.07, "HSE06": 4.08, "dielectric-dependent r²SCAN hybrid": 4.19}, {"member": "P", "note": "Its charge is +1 at the core and +1 in the perfect crystal.", "r²SCAN": 2.18, "HSE06": 2.17, "dielectric-dependent r²SCAN hybrid": 2.24}, {"member": "S", "note": "Its charge is +2 at the core and +2 in the perfect crystal.", "r²SCAN": 1.79, "HSE06": 1.78, "dielectric-dependent r²SCAN hybrid": 1.85}, {"member": "Cl", "note": "Its charge is +1 at the core and +3 in the perfect crystal. Its record lists doubts.", "r²SCAN": 3.21, "HSE06": 2.8, "dielectric-dependent r²SCAN hybrid": 2.99}], "agreement": {"margin": 0.03, "all methods": {"on_each_member's_sign": {"agree": 9, "disagree": 0}, "on_each_pair's_order": {"agree": 35, "disagree": 0, "too_close_to_tell": 1}}, "HSE06 against r²SCAN": {"on_each_member's_sign": {"agree": 9, "disagree": 0}, "on_each_pair's_order": {"agree": 35, "disagree": 0, "too_close_to_tell": 1}, "mean_difference": -0.13, "mean_absolute_difference_as_percent_of_the_mean_size": 6.0, "mean_absolute_difference_in_changes_between_members_as_percent_of_their_mean_size": 13.7}, "dielectric-dependent r²SCAN hybrid against r²SCAN": {"on_each_member's_sign": {"agree": 9, "disagree": 0}, "on_each_pair's_order": {"agree": 35, "disagree": 0, "too_close_to_tell": 1}, "mean_difference": -0.0256, "mean_absolute_difference_as_percent_of_the_mean_size": 4.1, "mean_absolute_difference_in_changes_between_members_as_percent_of_their_mean_size": 10.1}}}]}